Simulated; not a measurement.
{"formula": "InSiP3", "space_group": "Pnma", "property": "spin–orbit splittings at the band edges", "method": {"name": "r²SCAN with spin–orbit coupling", "program": "dft", "known_error": "In our tests on 11 semiconductors with no atom heavier than tellurium, r²SCAN's split-off energies were typically 5% under the measured ones (in Carrier and Wei, arXiv:cond-mat/0403409), while its gaps are usually too narrow, and its spin splittings have had only one test against measurement (Sakano et al., arXiv:1205.3005)."}, "notes": ["The bands, and so the gap, were made self-consistent with spin–orbit coupling, with no atom moved.", "The crystal has an inversion, which with time reversal keeps every level twofold, so no band's spins are split.", "Coordinates of k are in the reciprocal axes of the conventional cell."], "caution": "The crystal's structure or ground state is in some doubt; see the notes after the results.", "values": {"r²SCAN_gap_without_the_coupling_eV": 0.17, "r²SCAN_gap_with_the_coupling_eV": 0.17, "valence_top_at": "Γ", "conduction_bottom_at": "zone-boundary point k = (0.5, 0, 0.5)", "valence_spin_splitting_meV": 0, "valence_spin_splitting_coefficient_α_eV_Å": 0, "conduction_spin_splitting_meV": 0, "conduction_spin_splitting_coefficient_α_eV_Å": 0}, "structure": {"cell": {"a": 6.124, "b": 10.182, "c": 6.58}, "sites": [["In", "4a", 0, 0, 0], ["Si", "4c", 0.0005, 0.25, 0.4199], ["P", "4c", 0.1296, 0.25, 0.1011], ["P", "8d", 0.0968, 0.0665, 0.5927]], "relaxed_in": "r²SCAN", "starting_structure": "a calculated one from the Alexandria database"}, "ground_state": {"method": "r²SCAN", "program": "dft", "energy_above_hull_meV_per_atom": 19, "magnetic_order": "none"}, "notes_on_the_results": {"notes": ["Without the coupling, neither edge is a threefold level that lies clear of the other bands, so no split-off energy is given.", "The remaining notes are on the crystal's structure and ground state.", "In r²SCAN, a gap as narrow as this crystal's is often half the real one, or less."]}, "run_times": {"this_property": ["r²SCAN+SOC single point with band energies (20 atoms, 36 k-points, with a search for the band edges over many further k-points): 20 s on 16 vCPUs (AMD EPYC)."]}}